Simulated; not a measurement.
{"formula": "BiGeF7", "space_group": "P2_1", "property": "orbital make-up of the electronic states", "method": {"name": "r²SCAN, with Löwdin's projections of the states", "program": "our DFT code", "known_error": "In our tests on 61 crystals, our DFT code and VASP agreed within 0.05 eV on a centre and 1 point on a share nine times in ten, but another choice of orbitals often changes a share by 10 to 60% of itself, and typically moves a centre by 0.1 eV, or by 0.3 for an early metal's d and 0.7 for a metal's p."}, "notes": ["Our DFT code projects the states on free atoms' orbitals, made orthogonal by Löwdin's method, and our own script averages over energy, so counts and shares are approximate.", "A shell's centre is the mean energy of the middle 80% of its filled states, over all its element's atoms, and its marks are the means around their 10% and 90% points. Its count includes its share of the bonds, so a formally empty shell has one too.", "What a shell has below the lowest energy that is counted, as in the 2s bands of N, O and F, is left out, so its count can be short.", "Energies are from the valence-band top, and states are counted down to −12 eV, or −17 for Bi 6s and Ge 4s. A shell may have gaps between its marks, so its centre is a mean and needn't be a level. Weight in a distant band can pull a mark far out, and the centre too.", "The shares of the highest filled and the lowest empty state are means over any states that are degenerate with them. Those within 0.3 eV can differ, since a flatter band nearby can outweigh that state.", "The rest of the states lies in shells that aren't named, such as most elements' outer s, or in no orbital, as between the atoms.", "These states are calculated without spin–orbit coupling, which would split Bi 6p.", "The remaining notes are on the crystal's structure and ground state.", "Without spin–orbit coupling, the gap in r²SCAN of a compound of Pb, Bi or Po can be far wider than the real one, as it is in PbTe and Bi₂Te₃.", "With spin–orbit coupling a gap in r²SCAN is usually too narrow, so it needn't be nearer the real one than the gap without."], "values": {"filled_shells": {"Bi 6s": {"electrons_per_atom": 1.9, "centre_eV": -6.68, "lower_mark_eV": -9.2, "upper_mark_eV": -0.5}, "Bi 6p": {"electrons_per_atom": 0.9, "centre_eV": -4.03, "lower_mark_eV": -5.9, "upper_mark_eV": -2.1}, "Ge 4s": {"electrons_per_atom": 0.5, "centre_eV": -7.47, "lower_mark_eV": -8.8, "upper_mark_eV": -6.1}, "Ge 4p": {"electrons_per_atom": 0.7, "centre_eV": -4.58, "lower_mark_eV": -5.2, "upper_mark_eV": -2.8}, "F 2p": {"electrons_per_atom": 5.6, "centre_eV": -2.43, "lower_mark_eV": -5.2, "upper_mark_eV": -1.1}}, "shares_within_0.3_eV_of_the_valence_band_top_percent": {"F 2p": 70, "Bi 6s": 25, "Bi 6p": 3, "the rest": 2}, "shares_within_0.3_eV_of_the_conduction_band_bottom_percent": {"Bi 6p": 52, "Ge 4s": 21, "F 2p": 13, "the rest": 14}, "shares_of_the_highest_filled_state_percent": {"F 2p": 69, "Bi 6s": 27, "Bi 6p": 3, "the rest": 2}, "shares_of_the_lowest_empty_state_percent": {"Bi 6p": 48, "Ge 4s": 24, "F 2p": 12, "the rest": 16}}, "structure": {"cell": {"a": 5.972, "b": 5.356, "c": 8.046, "beta": 100.42}, "sites": [["Bi", "2a", 0.1673, 0, 0.1833], ["Ge", "2a", 0.3004, 0.0203, 0.7191], ["F", "2a", 0.0474, 0.8403, 0.7177], ["F", "2a", 0.0884, 0.6513, 0.0335], ["F", "2a", 0.1323, 0.3064, 0.7168], ["F", "2a", 0.2492, 0.0163, 0.4943], ["F", "2a", 0.357, 0.039, 0.9489], ["F", "2a", 0.4523, 0.7126, 0.2842], ["F", "2a", 0.4762, 0.7482, 0.732]], "relaxed_in": "r²SCAN", "starting_structure": "a guess, made by putting other elements into another crystal's structure, and relaxing or resizing it with learned potentials"}, "ground_state": {"method": "r²SCAN", "program": "our DFT code", "energy_above_hull_meV_per_atom": 0, "magnetic_order": "none"}, "run_times": {"this_property": ["Our DFT code, r²SCAN single point with density of states (18 atoms, 100 k-points, 770-point k-mesh for the density of states): 52 s on 16 vCPUs (AMD EPYC)."]}}